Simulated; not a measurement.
{"material": "amorphous La₂O₃", "defect": "Cu in place of La", "method": "These results are calculated by density functional theory, in the hybrid HSE06 unless a key names another functional. The film is modelled by 6 periodic cells, with no surface, which were chosen from 9 for a low energy and a wide gap. First the learned potential PET-MAD-S 1.6 quenched them from the melt at about 400 K/ps, with springs to keep hot anions from pairing. r²SCAN then aged each by keeping whichever of over 100 local disturbances lowered it, and r²SCAN+rVV10 relaxed it to zero stress. Plain r²SCAN then relaxed its atoms once more. Each site is a random La atom of a cell. The film only relaxes about the defect, and isn't melted or annealed with it, so an impurity that was there during growth may be bonded otherwise. Our plane-wave PAW DFT code relaxed each charge at fixed volume and spin, first in r²SCAN (500 eV) from distorted starts and from the neighbouring charges' structures, and then in HSE06 (450 eV) from the best of those, at Γ. Spin–orbit coupling and zero-point motion are left out. Charged cells have Kumagai and Oba's correction, and vertical levels that of Gake et al., both in our own code, with the film's dielectric constants from perturbation theory in r²SCAN, at Γ in one to three of its cells.", "known_error": "In our tests, mostly on vacancies, H and main-group guests in oxides and nitrides, a site's thermodynamic level in HSE06 moved by 0.05 eV in VASP at the same structures (root mean square), by 0.2 in a cell four times as large, and by 0.2 with 60% more starts, which moved a mean of six sites by 0.1. Most hardly moved, and a few by 1 eV or more. Those starts moved HSE06's vertical levels by 0.4 eV, and formation energies in both HSE06 and r²SCAN by 0.2, apart from two sites in Si₃N₄. Where we compared them, HSE06's gaps of such cells lay from about 1.5 eV under measured ones (SiO₂ and AlN) to about 1 over (Nb₂O₅), so whether a level near an edge is in a real film's gap isn't settled.", "check_against_measurements": "In HSE06, eleven vertical levels in amorphous oxides were 0.9 eV from measured absorption, photoemission and detrapping energies (root mean square), which misses our bar of 0.6, though an absorption also has the attraction that these leave out. The error in a change was 1.2 eV, against 2.1 for predicting none. HSE06's thermodynamic levels in two silicate glasses failed against redox potentials in melts: under 80% of pairs were in order, and changes were worse than predicting none. A melt compensates each charge and these cells don't, and the errors follow the defect's charge, by about 1 eV for each unit.", "definitions": "A level is the Fermi level at which two relaxed charges are equal in energy, whatever barrier lies between them. A vertical level keeps the atoms of its first charge, and has no attraction between electron and hole. Each method's edges are its own highest filled and lowest empty levels of the same cell with nothing added. They can be tail states, and they and the film's own traps can lie on the miscoordinated atoms that a fast quench leaves. U is the level at which a charge gains an electron less that at which it loses one. It is given only at sites where every carrier is on or beside the defect, and the spin on the Cu changes in both steps with no bond between anions made or broken, so its mean needn't be the difference of the mean levels. A carrier counts as spread if under about half of it lies in a sphere of 15 atoms' volume. So small a cell can't hold a shallow, hydrogen-like state. A state with no unpaired electron is spin-restricted. Each method has its own state of each charge, which is the lowest that it found, except that one with a spread carrier has to be 0.7 eV lower to count, and one with a carrier trapped elsewhere 0.5 eV. Charges that weren't tried can be lower, as the film itself can trap further carriers. A bond is any contact within 0.45 Å of the covalent radii's sum that no third atom bridges at over 80°. Formation energies have the Fermi level at the method's own valence edge, and exchange atoms with fcc Cu and double hcp La. They leave out what the glass itself gained, where undoing the defect shows a gain. If the Cu held all the change, its formal valence would be the charge plus 3. An atom's spin or share is that in its Voronoi cell.", "charges_tried": ["+1", "0", "−1", "−2"], "site": "2 of 6", "place_angstrom": [2.47, 1.95, 6.88], "bonds_of_the_La_that_was_there_in_r2scan": "O at 2.31, O at 2.33, O at 2.35, O at 2.43, O at 2.54, O at 2.76 Å", "the_host_cells_atoms_by_number_of_bonds_in_r2scan": {"La": {"5": 3, "6": 22, "7": 17}, "O": {"3": 2, "4": 45, "5": 16}}, "structure_before_relaxing_made_from_the_r2scan_host": {"lattice_angstrom": [[12.335, 0.01, 0.877], [-0.002, 11.913, -0.196], [0.878, -0.191, 12.396]], "positions_angstrom": {"La1": [11.72, 5.11, 2.46], "La2": [-0.55, 11.29, 6.89], "La3": [0.9, 1.71, 1.1], "La4": [11.91, 8.24, 10.0], "La5": [9.35, 4.81, 5.57], "La6": [5.28, 7.83, 4.28], "La7": [2.35, 6.82, 10.93], "La8": [1.89, 8.21, 2.51], "La9": [5.73, 7.85, 12.79], "La10": [8.53, 6.84, 8.87], "La11": [2.26, 8.27, 6.53], "La12": [7.99, 1.18, 5.45], "La13": [11.58, 1.24, 11.37], "La14": [8.39, 9.95, 6.96], "La15": [6.01, 4.24, 5.28], "La16": [12.45, 4.73, 8.74], "La17": [10.78, 10.87, 4.15], "La18": [6.68, 4.96, 1.93], "La19": [8.9, 7.6, 3.57], "La20": [12.09, 2.6, 5.4], "La21": [7.6, 1.67, 12.26], "La22": [9.28, 2.29, 2.24], "La23": [8.81, 10.61, 10.52], "La24": [4.78, 1.64, 3.23], "La25": [5.71, 0.94, 9.25], "La26": [4.99, 11.0, 5.89], "La27": [4.18, 5.23, 8.03], "La28": [11.47, 10.15, 0.89], "La29": [1.86, 11.37, 3.78], "La30": [7.36, 10.86, 2.18], "La31": [6.46, 4.61, 10.71], "La32": [4.02, 11.33, 0.02], "La33": [5.31, 8.68, 8.92], "La34": [8.42, 8.11, 0.33], "La35": [2.36, 10.85, 9.66], "La36": [3.16, 4.82, 1.18], "La37": [2.68, 2.66, 10.33], "La38": [10.42, 4.86, 11.69], "La39": [9.26, 2.66, 8.71], "La40": [11.43, 7.8, 6.16], "La41": [2.6, 4.99, 4.57], "O42": [13.7, 0.99, 9.83], "O43": [10.68, 9.62, 11.58], "O44": [9.04, 0.3, 3.48], "O45": [5.75, 0.48, 1.49], "O46": [4.12, 3.51, 6.28], "O47": [9.9, 0.02, 6.37], "O48": [3.83, 12.54, 10.68], "O49": [4.22, 10.81, 8.15], "O50": [10.41, 9.34, 8.23], "O51": [6.82, 8.51, 2.63], "O52": [7.16, 2.91, 3.63], "O53": [9.44, 6.22, 1.58], "O54": [1.07, 9.84, 7.94], "O55": [4.53, 5.93, 11.65], "O56": [6.68, -0.18, 10.95], "O57": [13.6, 3.72, 6.82], "O58": [6.92, 11.98, 7.09], "O59": [12.28, 0.83, 3.84], "O60": [8.77, 4.7, 9.81], "O61": [4.46, 9.42, 14.0], "O62": [2.85, 0.79, 2.04], "O63": [1.49, 7.08, 4.57], "O64": [8.97, 3.46, 13.06], "O65": [13.6, 8.9, 11.7], "O66": [9.36, 6.72, 6.78], "O67": [0.82, 0.82, 5.74], "O68": [2.44, 3.52, 12.39], "O69": [7.61, 9.08, 9.07], "O70": [3.99, 6.8, 2.36], "O71": [4.2, 6.32, 5.82], "O72": [7.81, 3.28, 6.62], "O73": [9.55, 9.46, 2.18], "O74": [2.21, 4.11, 8.59], "O75": [9.97, 7.04, 10.69], "O76": [10.15, 0.45, 9.63], "O77": [0.04, 12.14, -0.8], "O78": [4.74, 3.26, 9.47], "O79": [6.17, 6.3, 8.95], "O80": [8.75, 0.69, 0.34], "O81": [6.63, 6.41, 0.06], "O82": [4.5, 4.07, 3.35], "O83": [7.11, 6.02, 4.21], "O84": [11.06, 3.02, 0.91], "O85": [7.36, 2.37, 10.06], "O86": [0.24, 6.95, 7.19], "O87": [5.2, 3.7, 0.49], "O88": [6.73, 9.67, 0.01], "O89": [1.15, 6.62, 0.94], "O90": [3.41, 9.48, 4.81], "O91": [10.41, 3.51, 3.92], "O92": [3.61, 9.33, -1.38], "O93": [6.29, -0.03, 4.3], "O94": [11.18, 3.22, 10.17], "O95": [3.25, 7.37, 8.6], "O96": [12.62, 5.98, 11.01], "O97": [12.51, -1.95, 6.03], "O98": [9.59, 9.13, 5.15], "O99": [1.11, 3.88, 2.87], "O100": [6.24, 9.04, 6.2], "O101": [10.73, 3.74, 7.1], "O102": [12.7, 9.93, 2.89], "O103": [10.87, 6.38, 4.28], "O104": [3.54, 0.73, 5.07], "Cu105": [2.47, 1.95, 6.88]}}, "gap_in_hse06_ev": 4.82, "gap_in_r2scan_ev": 3.8, "levels": [{"charges": "+1/0", "above_valence_edge_in_hse06_ev": 1.75, "below_conduction_edge_in_hse06_ev": 3.08, "above_valence_edge_in_r2scan_ev": 0.71}, {"charges": "0/−1", "above_valence_edge_in_hse06_ev": 1.11, "below_conduction_edge_in_hse06_ev": 3.72, "above_valence_edge_in_r2scan_ev": 0.72}, {"charges": "−1/−2", "above_valence_edge_in_hse06_ev": 2.15, "below_conduction_edge_in_hse06_ev": 2.67, "above_valence_edge_in_r2scan_ev": 1.31}, {"charges": "+1/−1", "above_valence_edge_in_hse06_ev": 1.43, "below_conduction_edge_in_hse06_ev": 3.4, "above_valence_edge_in_r2scan_ev": 0.72}], "vertical_levels": [{"from_charge": "+1", "to_charge": "0", "above_valence_edge_in_hse06_ev": 3.06, "below_conduction_edge_in_hse06_ev": 1.77}, {"from_charge": "0", "to_charge": "+1", "above_valence_edge_in_hse06_ev": 0.29, "below_conduction_edge_in_hse06_ev": 4.53}, {"from_charge": "−1", "to_charge": "−2", "above_valence_edge_in_hse06_ev": 3.81, "below_conduction_edge_in_hse06_ev": 1.01}, {"from_charge": "−2", "to_charge": "−1", "above_valence_edge_in_hse06_ev": 0.32, "below_conduction_edge_in_hse06_ev": 4.5}], "states_in_hse06": [{"charge": "+1", "unpaired_electrons": 1, "carriers": "on or beside the defect", "lowest_of_the_charges_tried_at_fermi_levels": "below 1.43 eV", "formation_energy_in_r2scan_ev": 6.17, "correction_included_in_hse06_ev": -0.07, "bonds_of_the_added_Cu": "O at 1.83, O at 1.91, O at 1.93 Å", "new_bonds_between_anions": ["O46–O82 at 1.47 Å"], "atoms_with_most_spin": [{"atom": "Cu105", "spin": 0.68}, {"atom": "O104", "spin": 0.13, "from_the_added_atom_angstrom": 1.9, "bonds": "Cu at 1.93, La at 2.60, La at 2.61, La at 2.63, La at 2.66 Å"}, {"atom": "O67", "spin": 0.1, "from_the_added_atom_angstrom": 1.8, "bonds": "Cu at 1.83, La at 2.42, La at 2.50, La at 2.71 Å"}], "other_minima": [{"uncorrected_energy_over_this_in_hse06_ev": 1.46, "unpaired_electrons": 1}, {"uncorrected_energy_over_this_in_hse06_ev": 1.58, "unpaired_electrons": 1}], "unpaired_electrons_tried_in_either_method": [1, 3], "starts": {"HSE06": 4, "r²SCAN": 18}, "largest_force_ev_per_angstrom": 0.019, "relaxed_positions_of_atoms_that_moved_over_0.15_angstrom": {"La1": [11.43, 5.29, 2.13], "La2": [-0.59, 11.19, 7.15], "La3": [0.74, 1.82, 1.29], "La4": [11.76, 8.21, 10.12], "La5": [10.08, 4.56, 5.42], "La6": [5.19, 8.4, 3.73], "La7": [2.28, 6.65, 10.68], "La8": [1.59, 7.84, 2.32], "La9": [5.55, 7.72, 12.65], "La10": [8.95, 6.89, 8.53], "La11": [2.77, 8.41, 6.6], "La12": [7.4, 1.98, 5.35], "La13": [11.44, 1.22, 11.51], "La14": [8.24, 10.34, 6.58], "La15": [6.73, 5.57, 5.91], "La17": [10.78, 11.22, 4.42], "La18": [6.95, 4.94, 2.07], "La19": [8.97, 7.76, 3.76], "La20": [13.09, 2.65, 5.47], "La21": [7.58, 1.59, 12.4], "La22": [9.53, 2.27, 2.27], "La23": [8.67, 10.36, 10.2], "La24": [4.29, 1.82, 2.95], "La25": [5.82, 1.1, 9.24], "La26": [4.7, 11.53, 5.98], "La27": [4.12, 5.0, 8.03], "La28": [11.18, 10.13, 1.02], "La29": [1.95, 10.97, 3.44], "La30": [7.27, 11.16, 2.56], "La31": [6.73, 4.7, 10.45], "La33": [5.51, 8.38, 9.19], "La34": [8.08, 8.15, 0.33], "La35": [2.49, 10.44, 9.57], "La36": [3.2, 4.65, 0.78], "La37": [2.69, 2.27, 10.0], "La39": [9.44, 2.6, 8.65], "La40": [11.67, 8.0, 6.15], "La41": [3.2, 5.32, 4.43], "O42": [13.3, 0.45, 10.47], "O43": [10.44, 9.63, 11.64], "O44": [8.82, 0.65, 3.97], "O45": [5.54, 0.38, 1.51], "O46": [5.24, 3.55, 6.02], "O47": [10.09, 0.01, 6.73], "O48": [3.88, 12.23, 10.52], "O49": [4.19, 9.9, 7.86], "O50": [10.37, 9.44, 8.46], "O51": [6.33, 8.97, 1.8], "O52": [8.43, 3.74, 3.8], "O53": [9.31, 6.34, 1.54], "O54": [1.08, 9.46, 7.89], "O55": [4.59, 5.93, 11.35], "O57": [14.54, 3.94, 7.08], "O58": [6.82, 12.3, 6.99], "O59": [12.6, 0.76, 4.34], "O60": [8.96, 4.76, 9.57], "O61": [4.18, 9.1, 14.27], "O62": [2.65, 0.5, 1.78], "O63": [1.65, 7.19, 4.66], "O65": [13.44, 8.87, 11.75], "O66": [8.84, 6.53, 6.13], "O67": [3.8, 1.18, 7.78], "O68": [2.71, 2.94, 12.18], "O69": [7.58, 9.08, 8.38], "O70": [3.76, 6.42, 2.4], "O71": [4.51, 6.64, 5.84], "O72": [8.36, 3.59, 6.73], "O73": [9.28, 9.58, 2.27], "O74": [2.26, 4.44, 9.15], "O75": [9.77, 7.07, 10.72], "O76": [10.06, 0.41, 9.84], "O77": [-0.9, 12.41, 0.2], "O78": [4.9, 3.34, 9.55], "O79": [6.4, 6.09, 8.5], "O80": [8.43, 0.67, 0.95], "O81": [6.48, 6.17, 0.15], "O82": [5.37, 3.83, 4.59], "O83": [6.87, 6.62, 3.84], "O84": [10.99, 3.44, 0.75], "O85": [7.54, 2.46, 10.12], "O86": [-0.88, 6.62, 7.16], "O87": [5.2, 3.4, 1.32], "O88": [6.26, 8.87, -1.17], "O89": [1.14, 6.28, 0.67], "O90": [3.58, 9.81, 4.88], "O91": [11.55, 3.47, 3.7], "O92": [3.3, 9.28, -1.39], "O93": [5.79, 0.67, 4.31], "O95": [3.35, 7.14, 8.59], "O96": [12.43, 6.02, 10.9], "O97": [12.57, -1.67, 6.17], "O98": [9.89, 9.22, 5.28], "O99": [2.37, 3.54, 2.95], "O100": [6.82, 9.77, 4.73], "O101": [11.45, 3.46, 6.98], "O102": [12.52, 9.73, 3.03], "O103": [11.07, 6.56, 4.17], "O104": [2.82, 1.09, 5.01], "Cu105": [3.12, 2.28, 6.49]}}, {"charge": "0", "unpaired_electrons": 0, "carriers": "on or beside the defect", "formation_energy_in_r2scan_ev": 6.88, "bonds_of_the_added_Cu": "O at 1.84, O at 1.89, La at 3.02 Å", "new_bonds_between_anions": ["O46–O82 at 1.47 Å"], "other_minima": [{"uncorrected_energy_over_this_in_hse06_ev": 0.1, "unpaired_electrons": 2}, {"uncorrected_energy_over_this_in_hse06_ev": 0.16, "unpaired_electrons": 2, "carriers": "some trapped elsewhere in the film"}, {"uncorrected_energy_over_this_in_hse06_ev": 0.29, "unpaired_electrons": 0}], "unpaired_electrons_tried_in_either_method": [0, 2], "starts": {"HSE06": 5, "r²SCAN": 24}, "largest_force_ev_per_angstrom": 0.036, "relaxed_positions_of_atoms_that_moved_over_0.15_angstrom": {"La1": [11.43, 5.31, 2.15], "La2": [-0.6, 11.19, 7.16], "La3": [0.74, 1.85, 1.31], "La4": [11.77, 8.21, 10.13], "La5": [10.13, 4.55, 5.43], "La6": [5.21, 8.42, 3.72], "La7": [2.3, 6.63, 10.68], "La8": [1.61, 7.86, 2.32], "La9": [5.56, 7.72, 12.63], "La10": [8.96, 6.9, 8.53], "La11": [2.8, 8.44, 6.6], "La12": [7.39, 1.99, 5.34], "La13": [11.43, 1.22, 11.53], "La14": [8.2, 10.37, 6.54], "La15": [6.76, 5.59, 5.9], "La16": [12.62, 4.68, 8.78], "La17": [10.79, 11.23, 4.44], "La18": [6.96, 4.94, 2.08], "La19": [8.96, 7.81, 3.78], "La20": [13.2, 2.61, 5.53], "La21": [7.58, 1.59, 12.4], "La22": [9.54, 2.28, 2.28], "La23": [8.68, 10.35, 10.19], "La24": [4.29, 1.81, 2.97], "La25": [5.81, 1.1, 9.26], "La26": [4.52, 11.71, 5.99], "La27": [4.11, 4.99, 8.03], "La28": [11.2, 10.14, 1.02], "La29": [1.96, 10.98, 3.43], "La30": [7.3, 11.16, 2.54], "La31": [6.74, 4.7, 10.44], "La33": [5.51, 8.39, 9.17], "La34": [8.09, 8.15, 0.33], "La35": [2.5, 10.47, 9.57], "La36": [3.22, 4.65, 0.8], "La37": [2.68, 2.28, 10.0], "La39": [9.45, 2.6, 8.66], "La40": [11.69, 8.0, 6.14], "La41": [3.24, 5.33, 4.45], "O42": [13.28, 0.44, 10.51], "O43": [10.44, 9.63, 11.64], "O44": [8.82, 0.65, 3.98], "O45": [5.54, 0.38, 1.51], "O46": [5.28, 3.6, 5.92], "O47": [10.06, 0.02, 6.75], "O48": [3.87, 12.24, 10.57], "O49": [4.18, 9.94, 7.87], "O50": [10.38, 9.44, 8.49], "O51": [6.32, 8.99, 1.76], "O52": [8.46, 3.75, 3.8], "O53": [9.32, 6.35, 1.53], "O54": [1.09, 9.47, 7.88], "O55": [4.61, 5.93, 11.36], "O57": [14.51, 4.1, 7.14], "O58": [6.75, 12.33, 6.97], "O59": [12.58, 0.77, 4.33], "O60": [8.97, 4.77, 9.57], "O61": [4.19, 9.12, 14.25], "O62": [2.64, 0.51, 1.76], "O63": [1.67, 7.23, 4.65], "O65": [13.45, 8.89, 11.75], "O66": [8.86, 6.52, 6.14], "O67": [3.69, 1.18, 7.93], "O68": [2.73, 2.96, 12.2], "O69": [7.58, 9.11, 8.34], "O70": [3.78, 6.44, 2.4], "O71": [4.56, 6.7, 5.81], "O72": [8.39, 3.57, 6.73], "O73": [9.28, 9.59, 2.25], "O74": [2.28, 4.52, 9.24], "O75": [9.78, 7.07, 10.72], "O76": [10.05, 0.42, 9.85], "O77": [-0.91, 12.42, 0.22], "O78": [4.92, 3.35, 9.55], "O79": [6.41, 6.09, 8.49], "O80": [8.44, 0.68, 0.95], "O81": [6.5, 6.17, 0.16], "O82": [5.43, 3.88, 4.49], "O83": [6.88, 6.63, 3.82], "O84": [11.0, 3.45, 0.77], "O85": [7.54, 2.47, 10.12], "O86": [-0.87, 6.62, 7.15], "O87": [5.21, 3.41, 1.29], "O88": [6.27, 8.84, -1.22], "O89": [1.15, 6.28, 0.68], "O90": [3.62, 9.84, 4.89], "O91": [11.59, 3.49, 3.72], "O92": [3.32, 9.28, -1.4], "O93": [5.79, 0.65, 4.32], "O95": [3.37, 7.15, 8.58], "O96": [12.43, 6.04, 10.92], "O97": [12.57, -1.65, 6.18], "O98": [9.91, 9.23, 5.31], "O99": [2.4, 3.55, 3.0], "O100": [7.01, 9.65, 4.61], "O101": [11.49, 3.43, 7.0], "O102": [12.49, 9.71, 3.02], "O103": [11.09, 6.57, 4.19], "O104": [2.82, 0.99, 4.85], "Cu105": [2.95, 2.47, 6.85]}}, {"charge": "−1", "unpaired_electrons": 1, "carriers": "on or beside the defect", "lowest_of_the_charges_tried_at_fermi_levels": "above 1.43 eV and below 2.15 eV", "formation_energy_in_r2scan_ev": 7.61, "correction_included_in_hse06_ev": 0.2, "bonds_of_the_added_Cu": "O at 1.89, O at 1.93, O at 1.96, O at 2.16 Å", "atoms_with_most_spin": [{"atom": "Cu105", "spin": 0.7}, {"atom": "O46", "spin": 0.1, "from_the_added_atom_angstrom": 1.9, "bonds": "Cu at 1.93, La at 2.28, La at 2.39, La at 2.73 Å"}], "other_minima": [{"uncorrected_energy_over_this_in_hse06_ev": 3.14, "unpaired_electrons": 1, "carriers": "some trapped elsewhere in the film"}], "unpaired_electrons_tried_in_either_method": [1], "starts": {"HSE06": 2, "r²SCAN": 14}, "largest_force_ev_per_angstrom": 0.027, "relaxed_positions_of_atoms_that_moved_over_0.15_angstrom": {"La1": [11.47, 5.28, 2.17], "La2": [-0.55, 11.23, 7.14], "La3": [0.79, 1.77, 1.19], "La4": [11.69, 8.16, 10.02], "La5": [10.11, 4.57, 5.49], "La6": [5.27, 8.38, 3.77], "La7": [2.25, 6.63, 10.65], "La8": [1.64, 7.84, 2.36], "La9": [5.51, 7.76, 12.69], "La10": [8.76, 6.69, 8.49], "La11": [2.88, 8.42, 6.57], "La12": [7.91, 1.49, 5.58], "La13": [11.48, 1.16, 11.5], "La14": [8.27, 10.12, 6.6], "La15": [6.69, 5.08, 5.48], "La16": [12.63, 4.63, 8.69], "La17": [10.85, 11.11, 4.34], "La19": [9.0, 7.68, 3.74], "La20": [13.12, 2.63, 5.4], "La21": [7.68, 1.54, 12.31], "La22": [9.48, 2.43, 2.3], "La23": [8.68, 10.32, 10.16], "La24": [4.45, 1.92, 3.01], "La25": [5.8, 1.08, 9.26], "La26": [4.68, 11.66, 5.97], "La27": [4.31, 5.09, 8.21], "La28": [11.24, 10.03, 0.95], "La29": [2.04, 11.03, 3.37], "La30": [7.35, 11.12, 2.52], "La31": [6.72, 4.59, 10.7], "La33": [5.5, 8.44, 9.28], "La34": [8.07, 8.14, 0.31], "La35": [2.44, 10.44, 9.53], "La36": [3.14, 4.64, 0.77], "La37": [2.7, 2.31, 9.91], "La39": [9.47, 2.58, 8.71], "La40": [11.76, 8.02, 6.19], "La41": [3.35, 5.24, 4.45], "O42": [13.23, 0.35, 10.16], "O43": [10.44, 9.6, 11.59], "O44": [9.03, 0.59, 3.77], "O46": [4.8, 3.9, 6.34], "O47": [9.8, 0.07, 6.56], "O48": [3.82, 12.23, 10.49], "O49": [4.18, 10.0, 7.88], "O50": [10.37, 9.51, 8.37], "O51": [6.34, 9.04, 1.78], "O52": [8.36, 3.82, 3.9], "O53": [9.49, 6.39, 1.47], "O54": [1.02, 9.41, 7.77], "O55": [4.54, 5.98, 11.38], "O57": [14.37, 3.97, 6.92], "O59": [12.61, 0.72, 4.2], "O60": [8.94, 4.67, 9.67], "O61": [4.17, 9.21, 14.25], "O62": [2.74, 0.57, 1.75], "O63": [1.65, 7.3, 4.68], "O65": [13.41, 8.8, 11.64], "O66": [8.66, 6.37, 6.08], "O67": [3.87, 1.33, 7.73], "O68": [2.6, 3.02, 12.1], "O69": [7.6, 8.95, 8.43], "O70": [3.73, 6.53, 2.31], "O71": [4.6, 6.82, 5.67], "O72": [8.34, 3.44, 6.74], "O73": [9.31, 9.56, 2.26], "O74": [2.28, 4.47, 9.1], "O75": [9.72, 7.06, 10.66], "O76": [10.07, 0.4, 9.8], "O77": [-0.51, 12.21, -0.17], "O78": [4.88, 3.3, 9.72], "O79": [6.41, 6.12, 8.84], "O80": [8.68, 0.74, 0.8], "O81": [6.46, 6.3, 0.16], "O82": [5.26, 4.1, 3.61], "O83": [6.91, 6.63, 3.68], "O84": [11.0, 3.36, 0.79], "O85": [7.55, 2.37, 10.08], "O86": [-0.95, 6.52, 7.06], "O87": [5.2, 3.48, 0.65], "O88": [6.24, 8.97, -1.13], "O89": [1.09, 6.34, 0.65], "O90": [3.65, 9.89, 4.86], "O91": [11.45, 3.46, 3.73], "O92": [3.28, 9.36, -1.33], "O93": [6.0, 0.78, 4.41], "O94": [11.35, 3.17, 10.1], "O95": [3.38, 7.27, 8.62], "O96": [12.42, 6.02, 10.79], "O97": [12.55, -1.53, 6.14], "O98": [9.95, 9.13, 5.28], "O99": [2.3, 3.55, 2.87], "O100": [6.99, 9.75, 4.63], "O101": [11.43, 3.34, 7.0], "O102": [12.53, 9.71, 3.0], "O103": [11.09, 6.51, 4.22], "O104": [2.94, 1.14, 4.87], "Cu105": [3.39, 2.59, 6.41]}}, {"charge": "−2", "unpaired_electrons": 0, "carriers": "on or beside the defect", "lowest_of_the_charges_tried_at_fermi_levels": "above 2.15 eV", "formation_energy_in_r2scan_ev": 8.92, "correction_included_in_hse06_ev": 0.43, "bonds_of_the_added_Cu": "O at 1.82, O at 1.86, La at 3.01 Å", "other_minima": [{"uncorrected_energy_over_this_in_hse06_ev": 0.19, "unpaired_electrons": 0}], "unpaired_electrons_tried_in_either_method": [0, 2], "starts": {"HSE06": 2, "r²SCAN": 15}, "largest_force_ev_per_angstrom": 0.055, "relaxed_positions_of_atoms_that_moved_over_0.15_angstrom": {"La1": [11.43, 5.3, 2.14], "La2": [-0.58, 11.24, 7.24], "La3": [0.71, 1.81, 1.3], "La4": [11.8, 8.21, 10.17], "La5": [10.15, 4.57, 5.43], "La6": [5.17, 8.4, 3.74], "La7": [2.33, 6.65, 10.71], "La8": [1.6, 7.7, 2.5], "La9": [5.56, 7.72, 12.69], "La10": [8.97, 6.88, 8.66], "La11": [2.8, 8.36, 6.58], "La12": [7.08, 2.35, 5.23], "La13": [11.42, 1.22, 11.57], "La14": [8.11, 10.51, 6.52], "La15": [6.82, 5.85, 6.1], "La16": [12.65, 4.69, 8.77], "La17": [10.75, 11.36, 4.56], "La18": [6.91, 4.9, 2.08], "La19": [8.99, 7.82, 3.79], "La20": [13.26, 2.66, 5.5], "La22": [9.52, 2.28, 2.34], "La23": [8.69, 10.33, 10.19], "La24": [4.25, 1.67, 2.9], "La25": [5.77, 1.12, 9.22], "La26": [4.49, 11.68, 5.97], "La27": [4.2, 4.96, 8.11], "La28": [11.23, 10.09, 1.1], "La29": [1.9, 10.91, 3.41], "La30": [7.29, 11.2, 2.59], "La31": [6.7, 4.61, 10.67], "La32": [3.99, 11.23, -0.15], "La33": [5.53, 8.43, 9.19], "La34": [8.09, 8.17, 0.38], "La35": [2.49, 10.45, 9.54], "La36": [3.2, 4.61, 0.81], "La37": [2.65, 2.28, 10.01], "La39": [9.44, 2.6, 8.62], "La40": [11.58, 8.08, 6.26], "La41": [3.85, 4.93, 4.48], "O42": [13.23, 0.41, 10.46], "O43": [10.47, 9.63, 11.67], "O44": [8.75, 0.73, 4.05], "O45": [5.56, 0.4, 1.43], "O46": [5.42, 4.05, 6.22], "O47": [10.05, 0.11, 6.88], "O48": [3.84, 12.21, 10.54], "O49": [4.18, 9.96, 7.88], "O50": [10.41, 9.44, 8.55], "O51": [6.31, 9.03, 1.77], "O52": [8.51, 3.81, 3.79], "O53": [9.39, 6.39, 1.51], "O54": [1.07, 9.47, 7.89], "O55": [4.61, 5.93, 11.39], "O57": [14.62, 4.11, 7.07], "O58": [6.66, 12.43, 6.93], "O59": [12.58, 0.79, 4.32], "O60": [8.96, 4.75, 9.66], "O61": [4.18, 8.98, 14.36], "O62": [2.57, 0.37, 1.67], "O63": [1.46, 7.46, 4.79], "O64": [9.08, 3.33, 13.06], "O66": [9.04, 6.62, 6.22], "O67": [3.63, 1.16, 7.92], "O68": [2.69, 2.93, 12.21], "O69": [7.57, 9.18, 8.32], "O70": [3.87, 6.34, 2.48], "O71": [4.6, 6.87, 5.73], "O72": [8.44, 3.62, 6.7], "O73": [9.26, 9.59, 2.27], "O74": [2.26, 4.47, 9.24], "O75": [9.81, 7.08, 10.78], "O76": [9.99, 0.44, 9.94], "O77": [-0.89, 12.35, 0.21], "O78": [4.87, 3.31, 9.62], "O79": [6.45, 6.2, 8.55], "O80": [8.47, 0.67, 1.02], "O81": [6.52, 6.28, 0.2], "O82": [5.52, 3.57, 3.49], "O83": [6.92, 6.62, 3.86], "O84": [11.02, 3.38, 0.78], "O85": [7.55, 2.43, 10.03], "O86": [-0.87, 6.62, 7.27], "O87": [5.26, 3.57, 0.41], "O88": [6.27, 8.87, -1.22], "O89": [1.15, 6.25, 0.71], "O90": [3.57, 9.83, 4.89], "O91": [11.62, 3.5, 3.72], "O92": [3.31, 9.27, -1.37], "O93": [5.75, 0.61, 4.3], "O94": [11.32, 3.18, 10.08], "O95": [3.38, 7.16, 8.62], "O96": [12.45, 6.03, 10.97], "O97": [12.47, -1.5, 6.24], "O98": [9.84, 9.34, 5.31], "O99": [2.46, 3.47, 2.97], "O100": [6.94, 9.69, 4.66], "O101": [11.55, 3.48, 6.98], "O102": [12.51, 9.63, 3.08], "O103": [11.11, 6.6, 4.15], "O104": [2.84, 0.95, 4.77], "Cu105": [2.97, 2.5, 6.88]}}]}